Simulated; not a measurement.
{"material": "amorphous Al₇₅Hf₂₅ oxide", "nominal_atomic_percent": {"Al": 28.57, "Hf": 9.52, "O": 61.9}, "how_its_cells_were_made": "The learned potential PET-MAD-S 1.6 cooled 6 melts of about 98 atoms (starting temperature 3600 to 4300 K) at 80 to 95 K/ps, with its pressure corrected to DFT's, to 45% of their starting temperature, and then to 300 K in a few ps. VASP, in r²SCAN+rVV10 without spin, then relaxed each glass's atoms and volume at 0 K. Springs kept the hot anions from pairing. So fast a quench leaves more disorder than a real glass has, and the composition may really crystallise or unmix.", "cell": "Number 5 of 6. One cell's values scatter about the glass's.", "atoms_in_the_cell": {"Al": 28, "Hf": 10, "O": 62}, "structure": {"method": "A learned potential's quench, last relaxed in r²SCAN+rVV10 by our DFT code.", "cubic_cell_side_angstrom": 10.251, "positions_angstrom": {"Al": [[2.23, 6.24, 0.67], [5.52, 0.32, 9.9], [0.85, 2.75, 0.89], [0.45, 9.48, 8.68], [1.35, 1.2, 6.45], [7.14, 4.22, 7.3], [4.14, 2.43, 3.78], [3.14, 5.13, 8.31], [4.69, 1.93, 6.62], [1.05, 8.34, 5.85], [10.19, 2.53, 8.58], [3.06, 2.08, 8.85], [8.57, 8.31, 9.88], [1.81, 9.82, 1.3], [7.58, 5.44, 0.1], [5.63, 9.16, 5.79], [8.34, 1.2, 9.83], [6.57, 1.96, 1.97], [4.49, 4.78, 5.78], [8.77, 9.91, 2.24], [4.47, 10.17, 2.92], [0.68, 7.79, 2.98], [7.63, 7.44, 2.74], [7.2, 1.37, 7.29], [5.61, 3.55, 9.63], [4.96, 8.12, 0.81], [2.7, 4.52, 2.78], [8.77, 9.9, 4.9]], "Hf": [[8.57, 6.68, 5.44], [9.97, 5.16, 2.36], [1.04, 4.5, 5.52], [8.59, 2.73, 4.49], [6.01, 7.12, 7.86], [1.2, 1.44, 3.63], [3.71, 7.43, 3.58], [10.1, 5.81, 8.39], [5.98, 5.09, 2.71], [3.36, 8.6, 8.66]], "O": [[9.35, 4.67, 4.61], [9.39, 5.22, 10.16], [4.37, 3.74, 2.62], [5.72, 0.57, 6.31], [3.89, 3.7, 9.08], [6.98, 8.06, 6.3], [9.6, 2.39, 0.06], [7.44, 3.27, 5.91], [0.81, 6.85, 1.51], [8.3, 5.69, 7.19], [7.85, 0.9, 1.36], [1.62, 4.38, 1.3], [9.45, 7.0, 3.47], [2.95, 1.81, 7.04], [5.81, 2.62, 7.81], [3.21, 0.91, 3.75], [8.23, 0.92, 5.87], [5.78, 2.08, 0.36], [0.39, 9.42, 2.34], [8.29, 8.4, 1.34], [7.09, 6.31, 4.14], [3.37, 7.58, 0.2], [4.48, 5.76, 4.36], [0.32, 3.99, 7.54], [2.9, 4.81, 6.57], [1.2, 10.24, 5.21], [3.94, 0.55, 9.12], [5.52, 1.35, 3.2], [9.34, 0.85, 3.63], [1.77, 5.8, 9.2], [2.38, 3.2, 4.02], [5.71, 7.25, 2.17], [5.23, 9.84, 1.28], [8.46, 2.22, 8.23], [5.77, 5.31, 6.83], [4.71, 3.09, 5.32], [1.37, 5.4, 3.7], [4.16, 6.53, 8.39], [10.2, 3.09, 2.65], [4.53, 8.43, 6.94], [3.1, 9.01, 2.28], [9.3, 9.94, 9.74], [7.36, 7.04, 9.48], [6.97, 0.39, 8.89], [1.7, 8.77, 7.43], [1.88, 7.84, 4.34], [4.91, 8.96, 4.2], [7.93, 5.75, 1.87], [5.89, 4.84, 0.73], [7.83, 9.09, 3.62], [9.55, 8.53, 5.66], [1.68, 1.32, 1.61], [1.57, 2.6, 9.48], [7.21, 3.32, 2.97], [9.86, 7.82, 8.74], [5.39, 8.63, 9.39], [0.44, 2.44, 5.42], [7.06, 4.38, 9.03], [0.47, 0.88, 7.88], [3.32, 6.07, 2.11], [1.76, 9.45, 9.86], [0.49, 6.41, 6.28]]}}, "density": {"method": "The volume that VASP's r²SCAN+rVV10 gave after the learned potential's quench.", "known_error": "It was 4% from the measured density (root mean square) in 45 oxide glasses and dense films.", "g_per_cm3": 5.45}, "thermal_conductivity": {"method": "Calculated by the harmonic theory of Allen and Feldman, in r²SCAN+rVV10 without spin, by our plane-wave PAW DFT code. That relaxed the cell's atoms again at its volume, to 0.003 eV/Å, and found its force constants by perturbation theory, at 500 eV and Γ. They were interpolated to 4×4×4 wavevectors, with the long-ranged forces of the Born charges. A mode's diffusivity sums its couplings to the others by the heat flux, and we gave that sum's delta function a Gaussian's standard deviation of 1.4 meV, which is four spacings of the lower half of the modes. The modes have Bose–Einstein statistics, and the structure is frozen at every temperature. Anharmonicity, the long free paths of sound waves, any electrons' heat and a film's interfaces are left out.", "known_error": "It usually reads low, and it failed its check on films. For about 55 bulk oxide glasses at room temperature, it gave a median 0.8 of the measured value, and 0.65 to 1.1 for eight in ten. About a quarter of those were measured as diffusivities, which we multiplied by our own heat capacities. For 19 oxide and nitride films the median was 0.8 too, but that range was 0.5 to 1.6, and it predicted the changes between one laboratory's films no better than assuming none. In–Zn and In–Ga–Zn oxides read 0.45 to 0.75, and no oxide of Hf or Zr could be checked. Other temperatures are nearly unchecked, and the cold values can be much lower still, as Si₃N₄'s was at 100 K.", "at_300_k_w_per_m_k": 1.15, "along_x_y_and_z_at_300_k_w_per_m_k": [1.12, 1.17, 1.16], "by_temperature_w_per_m_k": {"100 K": 0.423, "150 K": 0.677, "200 K": 0.882, "250 K": 1.04, "300 K": 1.15, "400 K": 1.3, "500 K": 1.38, "600 K": 1.43}}, "dielectric_response": {"method": "Perturbation theory in r²SCAN+rVV10 by our DFT code, on a shifted 2×2×2 mesh, with the ions' part from the harmonic modes at Γ. One soft mode can dominate that part in a cell.", "known_error": "These weren't themselves checked against measurements. In 356 oxide cells both constants were a median 2% above those of a method in VASP, whose static constant erred by about 25% against measured oxides. That one was 1.6 to 1.8 times too high for five of nine films with much La or Zr, and only 0.4 to 0.6 of the four highest measured constants, those of Nb₂O₅, SrTa₂O₆, LaLuO₃ and a bismuth borate.", "electronic_dielectric_constant": 3.38, "static_dielectric_constant": 15.7, "mean_born_charges_e": {"Al": 2.89, "Hf": 4.64, "O": -2.06}}, "run_times": ["r²SCAN+rVV10 relaxation, perturbation theory with a field and Allen–Feldman sums in our DFT code (100 atoms): 473 s on 16 vCPUs (AMD EPYC)."]}